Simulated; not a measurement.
{"title": "A matched pair for the selective deposition of Mo: MoO₂Cl₂, with Si(nBu)(OH)₃ as the inhibitor, on Mo(110) and on SiO₂", "precursor": "MoO₂Cl₂ [dichlorodioxomolybdenum]", "inhibitor": "Si(nBu)(OH)₃ [butyltrihydroxysilane]", "co-reactant": "H₂ [hydrogen]", "series": ["Selective deposition: MoO₂Cl₂ [dichlorodioxomolybdenum], after each inhibitor, on two surfaces. The first is bare Mo(110), and the second is amorphous SiO₂ with 4.1 OH per nm²"], "method": "Plane-wave PAW DFT, on periodic slabs. Learned potentials quenched any glass and proposed the poses and paths, and r²SCAN+rVV10 refined the lowest, so it gives the structures, bond lengths and charges. The other functionals' energies are single points on those structures, with hybrids only where the slab has a gap. A lower pose or path may exist, and only a few sorts of first reaction were searched. On a layer those were up to three sorts at what is left of the surface, and one attack on the inhibitor.", "known_errors": "Such calculations failed our test of whether they predict a measured selectivity. A kinetic rule, which we fixed beforehand, turned their energies into a call of growth on one surface, on the other, or with no selectivity. It was right for 22 of 50 published cases (44%), where always saying “no selectivity” is right for 25. Of the 25 selective cases it got 6 and had 3 backwards, and it called 9 of the other 25 selective. Where all the functionals agreed it was right for 19 of 38. On 24 further cases it got 11, as does that same guess. This tests the slabs, the energies and that rule together, and says nothing of any one energy's accuracy. The simpler comparisons of rates that are given here weren't tested themselves, and neither they nor the methods' agreement should be read as a forecast of whether or where a film grows. Each surface is one small, ideal patch, which is taken to stay as it is. A rate is that of the most reactive site that was found, however scarce, so a face with few such sites can seem as reactive as one with many. Steps, grain boundaries, dirt, later reactions, the precursor's decomposition in the gas and the growth of nuclei are left out, so a ratio of first steps' rates isn't a film's selectivity. This method's transition states missed our check against measurements: r²SCAN+rVV10 put 18 of 19, mostly of small molecules on silicon and metals, lower against the gas than experiments do, and was off by 0.38 eV on average (76% of their mean size, or 3.7 decades in a rate at 250 °C), and rev-vdW-DF2 by 0.30 eV (59%). A second check judged r²SCAN+rVV10's mean errors by pass marks that we fixed beforehand. Its measurements are mostly of small molecules, and its desorptions mostly of weakly bound ones, near 200 K. The 55 free-energy barriers to desorption from metals were 22% off, mostly too high, which passes, but is no better than guessing one value for all (rev-vdW-DF2 was 30% off, mostly too low, and misses). Without Au and Ag r²SCAN+rVV10's error is 32%, which would miss. The 31 on bare oxides and graphite were 18% off, which passes (rev-vdW-DF2 was 29% off, and misses). The 20 prefactors of desorption were 1.5 decades off, mostly too high, which only just passes, but is no better than guessing one value for all. The 16 free-energy barriers to a first reaction on metals were 26% off, mostly too low, which misses (rev-vdW-DF2 was 26% off, mostly too low, and misses). The 14 free-energy barriers to a layer's decomposition on metals were 51% off, mostly too high, which misses, and is no better than guessing one value for all (rev-vdW-DF2 was 50% off, and misses). The worst was four times too high, in a perfect layer that left its fragments no free site, and 3 more layers gave no value. The 10 chances that a precursor reacts at a collision were 4.2 decades off, too high in 8, which misses, and is no better than guessing one value for all (rev-vdW-DF2 was 4.0 decades off, too high in 8, and misses). About half of those references are our estimates from the dose that saturates a face, whereas the calculation is for its best site. The 12 chances that H₂ or CH₄ reacts at a collision with a metal were 1.6 decades off, too high in 12, which passes (rev-vdW-DF2 was 1.0 decades off, too high in 10, and passes). The 43 full layers' densities were 27% off, which misses. On metals the outcome was right for 42 of 43 molecules that react on heating, and 18 of 27 that leave whole, which misses. Another 5 of its slowest cases hadn't ended. No rate was checked for a precursor of Mo, Ru or Hf, on a native oxide, or for any precursor on a layer. The SiO₂ slab isn't in its lowest form. The values here count from the slab as it was prepared, unless they say otherwise.", "definitions": "Energies are electronic ones, in eV, with no zero-point term. A binding energy, a top and a reaction energy count from the surface and the molecule apart, and are negative where they lie lower. A reaction's top is its highest saddle, or what stands in for one, and its products may lie higher still. Its barrier is that top above the whole molecule's bound state, as it's given. No barrier was searched between that state and the gas or a path's start, so the desorption barrier is taken as the binding's size. A reaction's values are those of the site where its path was followed, and its product may lie lower at another. A table of the fastest reaction's rates takes each method's own fastest at each temperature. But on a layer each reaction's way in from the gas was followed too, and gives the top where it's the harder step. A layer's loss counts from the intact layer, with any co-reactant apart. It's that of one of the better-held molecules, so a weaker one may go sooner, and the last ones later. A method that has no value for it is given r²SCAN+rVV10's in the fates. Those and the uptakes are a freshly dosed layer's, before any co-reactant. A star marks what is bound to the surface, and ·H a molecule or ligand that has taken up a hydrogen.", "rates": {"about": "Rates are by transition-state theory, from each named method's energies on r²SCAN+rVV10's structures, with a value for each temperature. The spread is the range of the methods' logarithms. rev-vdW-DF2 and optB88-vdW are close kin, so their agreement shows little. Gases are ideal, with their translation, rigid rotation, symmetry number and spin. Calculated vibrations are r²SCAN+rVV10's harmonic ones, of the whole molecule and of the surface's light atoms that it engages. A small imaginary one counts as real, and any under 50 cm⁻¹ is raised to that. Vibrations from the clean face are r²SCAN+rVV10's harmonic ones for the same sort of state without the inhibitor, so they leave out any entropy that crowding takes. Estimated vibrations come from a rule of ours, which turns a gas's rigid motions into soft vibrations and is fitted to calculated ones, so their prefactors are only typical ones. On 919 calculated states, most of them outside that fit, it misses the free energy's thermal part by 12% on average (about 13-fold in a rate at 280 °C), and by far more with bulky ligands, so it's shifted to match a like calculated state where there is one. Every site is taken to cover 0.2 nm², to match the calculated one, to ignore its neighbours and to trap each molecule that strikes it while it's empty. Desorption follows from that by detailed balance. “At once” marks a constant over kT/h, about 10¹³ s⁻¹, where this theory fails and no spread is given. A reaction's rate is how fast an unreacted site is converted for good, if that were its only reaction. A product can fall back until its by-product leaves, or until a further step uses it up, which is assumed to take a second. Only the time that a site spends unreacted is counted, unless a reaction's note says otherwise, so a rate can exceed that step's. A reaction with no barrier, whose product lies below the bound molecule, is taken straight from the gas, with no wait as that molecule, so its rate is an upper limit. A layer's group that leaves as a molecule counts as lost only once it's in the gas. An H atom that splits off an arriving molecule on a metal is assumed not to return. The rate includes the wait for a molecule, so it can't exceed the collisions, and methods that all reach that limit may still differ on the barrier. Tunnelling, other conformers and a weakly bound molecule's free gliding are left out, so the spread isn't the whole error. These are single steps on an ideal face, and not rates of growth.", "celsius": [250, 400, 550], "pressures_Pa": {"precursor": 10, "inhibitor": 100, "co-reactant": 100}}, "surfaces": {"Mo(110)": {"is": "bare Mo(110)", "work_function_eV": {"r²SCAN+rVV10": 4.74}}, "SiO₂": {"is": "amorphous SiO₂ with 4.1 OH per nm²", "note": "This is one patch of 1.5 nm² of one glass, whose sites differ from each other and from other patches'. It has strained small rings, and hollows about 5 Å deep.", "slab's_band_edges_from_the_vacuum_eV": {"r²SCAN+rVV10": {"highest_filled": -8.15, "lowest_empty": -1.93}, "HSE06-D3(BJ)": {"highest_filled": -9.09, "lowest_empty": -1.75}}}}, "precursor_on_the_clean_surfaces": {"Mo(110)": {"cell": "1.12 nm², 64 atoms before the gas, 3×3 k-points and 540 eV", "doubts": ["Some of these results are doubtful; see the notes after them."], "whole_molecule": {"held_by": "4 bonds between its Mo and the face's Mo, 4 bonds between its O and the face's Mo and 5 bonds between its Cl and the face's Mo", "shortest_distances_Å": {"its Mo to the face's Mo": 2.39, "its O to the face's Mo": 1.91, "its Cl to the face's Mo": 2.51}, "its_most_stretched_bond": "Mo–Cl, by 27%", "bader_charge_of_the_bound_molecule_e": -2.42, "binding_energy_eV": {"r²SCAN+rVV10": -5.06, "rev-vdW-DF2": -4.54, "optB88-vdW": -4.52, "spread": "0.54 eV (11%)"}, "vibrations": "calculated", "desorption": {"log10_prefactor_per_second_at_400_C": 17.6, "log10_rate_constant_per_second": {"r²SCAN+rVV10": [-30.1, -19.5, -12.7], "rev-vdW-DF2": [-25.1, -15.5, -9.5], "optB88-vdW": [-24.9, -15.4, -9.4], "spread": [5.2, 4.1, 3.3]}}}, "fastest_reaction_by_r²SCAN+rVV10_at_400_C": {"equation": "MoO₂Cl₂ → MoO₂Cl* + Cl*", "doubts": ["Some of these results are doubtful; see the notes after them."], "sort": "scission of its Mo–Cl bond", "bader_charge_of_the_gas's_atoms_at_its_end_e": -2.71, "vibrations": "calculated", "notes_on_the_results": {"doubts": ["No barrier was found on the path to its product, so its rate is an upper limit.", "Its reaction energy is that of a lower form of the product, to which no way was calculated."]}}, "other_reactions": [{"equation": "MoO₂Cl₂ → MoOCl* + O* + Cl*, in which further bonds part too", "doubts": ["Some of these results are doubtful; see the notes after them."], "notes_on_the_results": {"doubts": ["Another proposed path, which might be lower, came to nothing in DFT.", "One of its bonds parts where no saddle was located, so its saddle is that of another stage.", "Bonds other than its own changed too, and the energies include that."]}}], "notes_on_the_results": {"doubts": ["The bound molecule has a bond far longer than in the gas (Mo–Cl, by 27%), so it's only loosely called whole.", "The single point of the bound molecule has a force of 0.18 eV/Å, where the run that made its structure had 0.02. That run had no spin, and the single point has moments."]}}, "SiO₂": "It isn't given here."}, "inhibitor_on_the_clean_surfaces": {"Mo(110)": {"cell": "1.12 nm², 64 atoms before the gas, 3×3 k-points and 540 eV", "whole_molecule": {"held_by": "2 bonds between its Si and the face's Mo and 4 bonds between its O and the face's Mo", "shortest_distances_Å": {"its Si to the face's Mo": 2.63, "its O to the face's Mo": 2.21}, "its_most_stretched_bond": "Si–O, by 18%", "bader_charge_of_the_bound_molecule_e": -0.87, "binding_energy_eV": {"r²SCAN+rVV10": -2.02, "rev-vdW-DF2": -1.74, "optB88-vdW": -1.74, "spread": "0.28 eV (14%)"}, "vibrations": "calculated", "desorption": {"log10_prefactor_per_second_at_400_C": 20.3, "log10_rate_constant_per_second": {"r²SCAN+rVV10": [1.7, 5.9, 8.5], "rev-vdW-DF2": [4.3, 7.9, 10.2], "optB88-vdW": [4.3, 7.9, 10.1], "spread": [2.6, 2.0, 1.7]}}}, "fastest_reaction_by_r²SCAN+rVV10_at_400_C": {"equation": "Si(nBu)(OH)₃ → C₄H₁₁O₃Si* + H*, by O–H scission", "doubts": ["Some of these results are doubtful; see the notes after them."], "sort": "scission of its O–H bond", "lengths_at_its_top_Å": {"O–H, parting": 1.16}, "bader_charge_of_the_gas's_atoms_at_its_end_e": -1.28, "vibrations": "calculated and estimated", "log10_prefactor_per_second_at_400_C": 14.2, "notes_on_the_results": {"doubts": ["Its reaction energy is that of a lower form of the product, to which no way was calculated."]}}, "other_reactions": [{"equation": "Si(nBu)(OH)₃ → Si(nBu)(OH)₂* + OH*", "doubts": ["Some of these results are doubtful; see the notes after them."], "notes_on_the_results": {"doubts": ["At 400 °C its product mostly falls back.", "Its reaction energy is that of a lower form of the product, to which no way was calculated."]}}]}, "SiO₂": {"cell": "1.45 nm², 101 atoms before the gas, 1×1 k-points and 540 eV", "whole_molecule": {"held_by": "2 hydrogen bonds between its O and the face's H and 1 hydrogen bond between its H and the face's O", "shortest_distances_Å": {"its O to the face's H": 1.68, "its H to the face's O": 1.81}, "bader_charge_of_the_bound_molecule_e": 0.05, "binding_energy_eV": {"r²SCAN+rVV10": -1.39, "rev-vdW-DF2": -1.3, "optB88-vdW": -1.59, "HSE06-D3(BJ)": -1.47, "ωB97M-V": -1.37, "spread": "0.29 eV (21%)"}, "vibrations": "calculated", "desorption": {"log10_prefactor_per_second_at_400_C": 20.1, "log10_rate_constant_per_second": {"r²SCAN+rVV10": [7.9, 10.6, 12.3], "rev-vdW-DF2": [8.6, 11.2, 12.8], "optB88-vdW": [5.9, 9.0, 11.0], "HSE06-D3(BJ)": [7.0, 9.9, 11.8], "ωB97M-V": [8.0, 10.7, 12.4], "spread": [2.7, 2.2]}}}, "fastest_reaction_by_r²SCAN+rVV10_at_400_C": {"equation": "O–H* + Si(nBu)(OH)₃ → O–Si(nBu)(OH)₂* + H₂O", "sort": "exchange of its OH with the face's O–H", "lengths_at_its_top_Å": {"O–H, parting": 1.33, "Si–O, parting": 1.76, "H–O, forming": 1.1, "Si–O, forming": 2.14}, "reaction_energy_with_the_by_product_in_the_gas_eV": {"r²SCAN+rVV10": -0.87, "rev-vdW-DF2": -0.8, "optB88-vdW": -0.98, "HSE06-D3(BJ)": -0.97, "ωB97M-V": -0.89, "spread": "0.18 eV (21%)"}, "the_same_with_the_product_settled_to_a_lower_form_which_the_rates_do_not_use_eV": {"r²SCAN+rVV10": -1.05, "rev-vdW-DF2": -0.98, "optB88-vdW": -1.15, "HSE06-D3(BJ)": -1.14, "ωB97M-V": -1.03, "spread": "0.17 eV (16%)"}, "desorption_barrier_of_the_by_product_eV": {"r²SCAN+rVV10": 0.64, "rev-vdW-DF2": 0.59, "optB88-vdW": 0.65, "HSE06-D3(BJ)": 0.59, "ωB97M-V": 0.57, "spread": "0.08 eV (13%)"}, "vibrations": "calculated and estimated", "log10_prefactor_per_second_at_400_C": 12.2}, "other_reactions": [{"equation": "Si(nBu)(OH)₃ → C₄H₁₁O₃Si* + H*, by O–H scission, opening one of the face's Si–O bonds", "doubts": ["Some of these results are doubtful; see the notes after them."], "r²SCAN+rVV10": {"reaction_energy_eV": -1.78}, "notes_on_the_results": {"doubts": ["At 400 °C its product mostly falls back.", "Its reaction energy is that of a lower form of the product, to which no way was calculated."]}}, {"equation": "OH* + Si(nBu)(OH)₃ → C₄H₁₁O₃Si* + H₂O", "r²SCAN+rVV10": {"reaction_energy_with_the_by_product_in_the_gas_eV": -0.67}}]}}, "inhibitor_layers": {"SiO₂": {"form": "a layer of SiC₄H₁₁O₂ from Si(nBu)(OH)₃, held by Si–O bonds, in place of some of the face's H (Si(nBu)(OH)₃ + H* → SiC₄H₁₁O₂* + H₂O)", "molecules_in_the_cell": 4, "molecules_per_nm2": 2.8, "height_Å": 4.8, "bonds_to_the_face": {"Si–O": {"for_each_molecule": 1.0, "mean_Å": 1.65}}, "hydrogen_bonds": {"its O–H to the face's O": {"for_each_molecule": 0.5, "mean_Å": 2.04}}, "share_of_the_face_hidden_from_above": 0.89, "widest_opening_from_above_Å": 2.5, "widest_opening_with_one_missing_Å": 3.5, "face's_protons_left_in_the_cell": {"O–H": 2}, "energy_of_adding_the_first_eV": {"r²SCAN+rVV10": -1.05, "rev-vdW-DF2": -0.99, "optB88-vdW": -1.16, "HSE06-D3(BJ)": -1.14, "ωB97M-V": -1.03, "spread": "0.17 eV (16%)"}, "loss_by_heat": {"equation": "C₄H₁₁O₃Si* + H* → Si(nBu)(OH)₃", "doubts": ["Some of these results are doubtful; see the notes after them."], "reaction_energy_with_the_by_product_in_the_gas_eV": {"r²SCAN+rVV10": 3.05, "rev-vdW-DF2": 2.75, "optB88-vdW": 3.1, "HSE06-D3(BJ)": 3.12, "ωB97M-V": 3.02, "spread": "0.37 eV (12%)"}, "vibrations": "calculated", "notes_on_the_results": {"doubts": ["A stretch of its way has no located saddle, and a higher one may lie there.", "One of its bonds parts where no saddle was located, so its saddle is that of another stage."]}}, "loss_by_H₂": {"equation": "C₄H₁₁O₂Si* + H₂ → C₄H₁₂O₂Si + H*", "reaction_energy_with_the_by_product_in_the_gas_eV": {"r²SCAN+rVV10": 2.25, "rev-vdW-DF2": 2.11, "optB88-vdW": 2.45, "HSE06-D3(BJ)": 2.19, "ωB97M-V": 2.26, "spread": "0.34 eV (15%)"}, "vibrations": "calculated"}}}, "precursor_on_a_full_layer": {"Mo(110)": {"cell": "1.54 nm², with 240 atoms in the slab and its layer, 2×2 k-points and a cutoff of 540 eV", "doubts": ["Some of these results are doubtful; see the notes after them."], "not_searched": ["The products of scission of its Mo–O bond didn't keep their bonds as DFT relaxed them."], "whole_molecule": {"held_by": "the charge that it has traded with the surface, with no bond or hydrogen bond, going by distances", "shortest_distances_Å": {"its Mo to an inhibitor's H": 3.1}, "height_of_its_Mo_above_the_undisturbed_layer's_highest_heavy_atom_Å": 1.6, "bader_charge_of_the_bound_molecule_e": -0.41, "binding_energy_eV": {"r²SCAN+rVV10": -0.89, "rev-vdW-DF2": -0.82, "optB88-vdW": -0.99, "spread": "0.17 eV (19%)"}, "vibrations": "estimated", "desorption": {"log10_prefactor_per_second_at_400_C": 16.4, "log10_rate_constant_per_second": {"r²SCAN+rVV10": [9.2, 10.9, 11.9], "rev-vdW-DF2": [9.9, 11.4, 12.3], "optB88-vdW": [8.2, 10.1, 11.2], "spread": [1.7, 1.3, 1.1]}}}, "notes_on_the_results": {"doubts": ["A proton of the surface has already moved in the bound state, from which no path was searched, so a barrier from it is an upper limit, and a rate that waits on it a lower one.", "The bound precursor is partly or wholly an ion, with no bond to the face or the layer. Such ions repel, so this binding holds only for about one to a cell, and doesn't show that they would fill the sites. No hybrid checked that transfer of charge, which semilocal functionals tend to overstate.", "The search met a form of the layer that lies 0.82 eV below the one that it was given, and its energies count from that.", "Other bonds changed too, or an inhibitor was pushed up, and the energies include that."]}}, "SiO₂": {"note": "These take the layer as given, though r²SCAN+rVV10 doesn't show it to stay at 550 °C.", "cell": "1.45 nm², with 169 atoms in the slab and its layer, 1×1 k-points and a cutoff of 540 eV", "whole_molecule": {"held_by": "bonding of its Mo to an inhibitor's O, hydrogen bonding of its O to an inhibitor's H and hydrogen bonding of its Cl to an inhibitor's H", "shortest_distances_Å": {"its O to an inhibitor's H": 1.91, "its Mo to an inhibitor's O": 2.26}, "height_of_its_Mo_above_the_undisturbed_layer's_highest_heavy_atom_Å": -2.1, "bader_charge_of_the_bound_molecule_e": -0.12, "binding_energy_eV": {"r²SCAN+rVV10": -1.06, "rev-vdW-DF2": -0.8, "optB88-vdW": -1.05, "HSE06-D3(BJ)": -0.99, "ωB97M-V": -1.07, "spread": "0.27 eV (25%)"}, "vibrations": "estimated", "desorption": {"log10_prefactor_per_second_at_400_C": 18.0, "log10_rate_constant_per_second": {"r²SCAN+rVV10": [8.0, 10.2, 11.6], "rev-vdW-DF2": [10.5, 12.2, 13.2], "optB88-vdW": [8.1, 10.3, 11.7], "HSE06-D3(BJ)": [8.7, 10.8, 12.1], "ωB97M-V": [7.9, 10.2, 11.6], "spread": [2.6, 2.0, 1.6]}}}, "fastest_reaction_by_r²SCAN+rVV10_at_400_C": {"equation": "[C₄H₁₀O₂Si]H* + MoO₂Cl₂ → [C₄H₁₀O₂Si]MoO₂Cl* + HCl, where the inhibitor's group is in square brackets", "sort": "an attack at the inhibitor's own O–H", "lengths_at_its_top_Å": {"O–H, parting": 1.48, "H–Cl, forming": 1.38, "Mo–O, forming": 1.97}, "reaction_energy_with_the_by_product_in_the_gas_eV": {"r²SCAN+rVV10": -0.17, "rev-vdW-DF2": -0.02, "optB88-vdW": -0.22, "HSE06-D3(BJ)": -0.19, "ωB97M-V": -0.22, "spread": "0.20 eV (118%)"}, "desorption_barrier_of_the_by_product_eV": {"r²SCAN+rVV10": 0.31, "rev-vdW-DF2": 0.23, "optB88-vdW": 0.31, "HSE06-D3(BJ)": 0.2, "ωB97M-V": 0.24, "spread": "0.11 eV (35%)"}, "vibrations": "calculated and estimated", "log10_prefactor_per_second_at_400_C": 13.2}, "other_reactions": [{"equation": "O–H* + MoO₂Cl₂ → O–MoO₂Cl* + HCl", "doubts": ["Some of these results are doubtful; see the notes after them."], "r²SCAN+rVV10": {"reaction_energy_with_the_by_product_in_the_gas_eV": -0.05}, "notes_on_the_results": {"doubts": ["Its saddle wasn't followed down to the reactants and the products."]}}]}}, "precursor_on_a_layer_with_one_molecule_missing": {"SiO₂": {"note": "These take the layer as given, though r²SCAN+rVV10 doesn't show it to stay at 550 °C.", "cell": "1.45 nm², with 152 atoms in the slab and its layer, 1×1 k-points and a cutoff of 540 eV", "whole_molecule": {"held_by": "bonding of its Mo to an inhibitor's O, bonding of its Mo to the face's O, hydrogen bonding of its O to an inhibitor's H and hydrogen bonding of its Cl to the face's H", "shortest_distances_Å": {"its O to an inhibitor's H": 1.91, "its Mo to the face's O": 2.5, "its Mo to an inhibitor's O": 2.19}, "height_of_its_Mo_above_the_undisturbed_layer's_highest_heavy_atom_Å": -3.4, "bader_charge_of_the_bound_molecule_e": -0.13, "binding_energy_eV": {"r²SCAN+rVV10": -1.05, "rev-vdW-DF2": -0.76, "optB88-vdW": -1.04, "HSE06-D3(BJ)": -1.03, "ωB97M-V": -1.05, "spread": "0.29 eV (28%)"}, "vibrations": "estimated", "desorption": {"log10_prefactor_per_second_at_400_C": 18.5, "log10_rate_constant_per_second": {"r²SCAN+rVV10": [8.2, 10.5, 11.9], "rev-vdW-DF2": [10.9, 12.6, "at once"], "optB88-vdW": [8.2, 10.5, 12.0], "HSE06-D3(BJ)": [8.3, 10.6, 12.0], "ωB97M-V": [8.2, 10.5, 11.9], "spread": [2.7, 2.1, null]}}}, "fastest_reaction_by_r²SCAN+rVV10_at_400_C": {"equation": "O–H* + MoO₂Cl₂ → O–MoO₂Cl* + HCl", "sort": "exchange of its Cl with the face's O–H", "lengths_at_its_top_Å": {"O–H, parting": 1.28, "H–Cl, forming": 1.49, "Mo–O, forming": 2.08}, "reaction_energy_with_the_by_product_in_the_gas_eV": {"r²SCAN+rVV10": -0.53, "rev-vdW-DF2": -0.38, "optB88-vdW": -0.59, "HSE06-D3(BJ)": -0.63, "ωB97M-V": -0.57, "spread": "0.25 eV (47%)"}, "desorption_barrier_of_the_by_product_eV": {"r²SCAN+rVV10": 0.46, "rev-vdW-DF2": 0.4, "optB88-vdW": 0.47, "HSE06-D3(BJ)": 0.42, "ωB97M-V": 0.41, "spread": "0.07 eV (15%)"}, "vibrations": "calculated and estimated", "log10_prefactor_per_second_at_400_C": 13.2}, "other_reactions": [{"equation": "[C₄H₁₀O₂Si]H* + MoO₂Cl₂ → [C₄H₁₀O₂Si]MoO₂Cl* + HCl, where the inhibitor's group is in square brackets", "doubts": ["Some of these results are doubtful; see the notes after them."], "r²SCAN+rVV10": {"reaction_energy_with_the_by_product_in_the_gas_eV": -0.29}, "notes_on_the_results": {"doubts": ["Its saddle wasn't followed down to the reactants and the products."]}}]}}, "run_times": {"about": "Measured hours of all the calculations that this pair draws on, most of which other records share. A card is a GPU.", "programs": ["dft", "dft", "PET-MAD-S 1.6.0", "dft-python", "simple-dftd3 1.7"], "r²SCAN+rVV10": {"core_hours": 3756.96}, "rev-vdW-DF2": {"core_hours": 386.15}, "optB88-vdW": {"core_hours": 363.86}, "HSE06-D3(BJ)": {"core_hours": 78.93, "card_hours": 0.01}, "ωB97M-V": {"core_hours": 274.82, "card_hours": 0.02}, "searches, and other runs": {"core_hours": 1247.82, "card_hours": 0.28}}}